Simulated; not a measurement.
{"formula": "InCrO3", "space_group": "Pnma", "property": "lattice thermal conductivity", "of": {"temperature_K": 300}, "method": {"name": "the phonons' Boltzmann equation with three-phonon, four-phonon and isotope scattering but none by spins, and wave-like tunnelling between branches, on forces from r²SCAN+U", "program": "The DFT code, phono3py 4.13 and FourPhonon 1.3, with our own scripts for the force constants", "known_error": "Our test against measurement left out runs that failed such a check."}, "notes": ["The crystal is taken as perfectly ordered, and any mixing of its elements on one kind of site, as in a solid solution, would usually lower the conductivity, and greatly if their masses differ widely.", "The forces are those of the antiferromagnetic state that was calculated, at 0 K. Heat that the spins carry is left out, and so is their scattering of phonons. That scattering would lower the lattice's part, above all where the spins are disordered. In our test at 300 K, MnF₂, MnO and MnTe, and NiO and Fe₂O₃ with a U, came out at 0.7 to 1.4 times their measured conductivities, but Cr₂O₃ at 3.4 times.", "An element's sites are numbered in the order in which the structure lists them.", "Wavevectors q are in the reciprocal axes of the conventional cell.", "The remaining notes are on the crystal's structure and ground state.", "In our tests on oxides, the gap in r²SCAN with a U missed measured ones by 0.5 eV on average, and was about as often too wide as too narrow.", "r²SCAN+U can choose the wrong magnetic order, or give one to a crystal that really has none."], "caution": "Some of these results are doubtful; see the notes after them.", "structure": {"cell": {"a": 5.37, "b": 7.573, "c": 5.172}, "sites": [["In", "4c", 0.0612, 0.25, 0.4794], ["Cr", "4a", 0, 0, 0], ["O", "4c", 0.4415, 0.25, 0.6255], ["O", "8d", 0.1955, 0.5666, 0.6919]], "relaxed_in": "r²SCAN+U (U = 1 eV on Cr)", "starting_structure": "a calculated one from the Materials Project"}, "values": {"conductivity_W_per_m_K": null}, "ground_state": {"method": "r²SCAN+U", "program": "dft", "energy_above_hull_meV_per_atom": 39, "magnetic_order": "antiferromagnetic"}, "notes_on_the_results": {"notes": ["The conductivity isn't settled, since the mesh of phonons is too coarse for it.", "The solution itself came to 3.97 W/(m K), as a mean over directions. That and the figures below may be far off, and count as no values. The force constants were fitted to the forces in 70 randomly displaced supercells, with Born charges found by perturbation theory with PBEsol+U, on the crystal as relaxed in that, with a U of 2.8 eV on Cr.", "By direction, the solution came to 4.69 W/(m K) along a, 3.68 along b and 3.55 along c.", "The heat capacity is 2.98 MJ/(m³ K). In displacements as large as classical thermal motion's, the cubic forces are 14% of the harmonic ones. The strongest bonds set that figure, which says little of a loosely held atom. Over all the modes, most of which carry little heat, the phonons' widths are on average 3.2% of their frequencies. Four-phonon collisions make 15% of the scattering of those that carry the heat.", "Half of the heat is carried by phonons below 68 cm⁻¹, and nine tenths below 324, in a spectrum that reaches 704. Half is carried by free paths of over 31 nm, in modes that hold 0.37% of the heat capacity. Half is carried by phonons that are faster than 3.3 km/s, and half by those that live longer than 8.1 ps. These medians follow whichever modes still carry the heat, so more scattering can raise them.", "By frequency, in steps of 50 cm⁻¹ from zero, the shares of the heat are 25, 45, 5, 4, 3, 5, 4, 3 and 2%, with 4% above 450. By branch, counted from the lowest at each wavevector, the first 6 carry 21, 20, 28, 1, 2 and 0%, and the other 54 together 28%.", "These are the 8 modes with the largest shares of the heat on this mesh of 315 wavevectors, each with its number of equivalent wavevectors, its frequency, speed and lifetime, and their joint share: branch 3 at q = (1/7, 0, 0), ×2, 68 cm⁻¹, 7.2 km/s, 31 ps, 11.7%; branch 1 at q = (0, 1/5, 0), ×2, 31 cm⁻¹, 3.5 km/s, 48 ps, 4.2%; branch 3 at q = (0, 1/5, 0), ×2, 55 cm⁻¹, 5.7 km/s, 17 ps, 3.9%; branch 3 at q = (0, 1/5, 1/9), ×4, 72 cm⁻¹, 5.6 km/s, 10 ps, 3.7%; branch 3 at q = (0, 0, 1/9), ×2, 51 cm⁻¹, 6.9 km/s, 12 ps, 3.1%; branch 1 at q = (0, 0, 1/9), ×2, 25 cm⁻¹, 3.4 km/s, 47 ps, 2.8%; branch 2 at q = (0, 0, 1/9), ×2, 29 cm⁻¹, 4.0 km/s, 31 ps, 2.6%; branch 2 at q = (1/7, 0, 1/9), ×4, 44 cm⁻¹, 3.7 km/s, 16 ps, 2.5%. The modes nearest Γ also stand for the longer waves that the mesh misses, so their shares, and those of the lowest frequencies, depend on the mesh. The four-phonon rates are sampled at random, so the lifetime and share of a mode that is scattered mostly that way can be far off.", "It would be 18% higher without four-phonon scattering, the same with one isotope of each element, and the same by relaxation times, which treat every collision as resisting the flow. Tunnelling between modes gives 12% of it, or 0.49 W/(m K), which is left out of the shares of the heat above. Our own correction for the longest sound waves, which phono3py's mesh samples poorly, gives 18% of the conductivity. In grains of 100 nm, whose walls scatter every phonon, it is 2.85 W/(m K), or 72% as much. Of the heat in those grains, tunnelling aside, half is carried below 85 cm⁻¹ and nine tenths below 376, and the lowest three branches carry 55%. With the bulk crystal's tunnelling, the conductivity within such a grain is 3.14 W/(m K) along a, 2.72 along b and 2.69 along c. Tunnelling isn't calculated again for the mean values without four-phonon scattering, with one isotope of each element and in grains, but is held at 0.49 W/(m K).", "By the fitted force constants, the lowest optical mode at Γ is 75 cm⁻¹, with 63% of its kinetic energy on O (60% on O2), 20% on In and 17% on Cr; and the lowest mode of the waves that double the cell, at q = (0, 1/2, 0), is 74 cm⁻¹, moving the atoms mostly along c, with 64% of its kinetic energy on In, 19% on O (13% on O2) and 17% on Cr.", "A separate calculation of its harmonic spectrum, by frozen waves, found no imaginary mode at its own wavevectors."]}, "run_times": {"this_property": ["Drawing of randomly displaced supercells: 2 s on 4 vCPUs (AMD EPYC).", "r²SCAN+U single point, 74 runs (spin-polarised): from 17 s (60 atoms, 6 k-points) to 66 s (100 atoms, 6 k-points) on 16 vCPUs (AMD EPYC), summing to 36 min.", "PBEsol+U single point (20 atoms, 54 k-points, spin-polarised): 17 s on 4 vCPUs (AMD EPYC).", "PBEsol+U single point (20 atoms, 200 k-points, spin-polarised): 11 s on 16 vCPUs (AMD EPYC).", "PBEsol+U relaxation (20 atoms, 54 k-points, spin-polarised, 5 steps): 9 s on 16 vCPUs (AMD EPYC).", "PBEsol+U single point with band energies, 3 runs (20 atoms, 200 k-points, spin-polarised): from 14 s (bands at 20 k-points) to 18 s (bands at 101 k-points) on 16 vCPUs (AMD EPYC), summing to 46 s.", "PBEsol+U DFPT permittivity and Born charges with their ground state (20 atoms, 72 k-points, 384-point k-mesh for the field's response in a reduced basis, spin-polarised): 4.7 min on 16 vCPUs (AMD EPYC).", "phono3py and FourPhonon, phonon Boltzmann transport with three-phonon scattering and randomly sampled four-phonon processes, after a fit of force constants to given forces (20 atoms, 315 three-phonon q-points): 5.3 min on 16 vCPUs (AMD EPYC).", "Together these used 13 vCPU-hours."]}}